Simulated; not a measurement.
{"formula": "La2Cu3Zn2", "space_group": "C2/m", "property": "relaxed structure and formation energy", "method": {"name": "r²SCAN", "program": "dft", "known_error": "On alloys and other crystals with few anions or none in our tests, it missed measured formation enthalpies by 0.05 eV per atom and volumes by 1.5% on average. Its competing phases and elements may have used any of our builds. Put on one zero, their energies agreed within 0.13 meV per atom in nine of ten, but about one magnetic run in fifty ended in another state."}, "notes": ["The hull is built from a list of measured and predicted phases of these elements, in the same method. Most of those were relaxed by a learned potential and then loosely by DFT, which in a few left the potential's cell as it was.", "In our tests the cohesive energies of 22 transition metals missed by 0.4 eV per atom on average, and a compound carries its elements' errors in proportion.", "The states at the Fermi level are averaged over about 0.1 eV.", "A label such as Cu1 counts that element's sites, in the structure's order.", "The formation energy is relative to double hcp La, fcc Cu and hcp Zn."], "values": {"formation_energy_eV_per_atom": -0.218, "energy_above_hull_meV_per_atom": 55, "cohesive_energy_eV_per_atom": 3.43, "band_gap_eV": 0.0, "states_at_fermi_level_per_eV_per_atom": 0.7, "unenhanced_sommerfeld_coefficient_mJ_per_K2_per_mol_of_atoms": 1.64, "density_g_per_cm3": 6.86, "volume_Å3_per_atom": 20.73, "magnetic_order": "none", "dimensions_of_bonding": 3, "is_polar": false, "nearest_neighbours_Å": {"Cu–Cu": 2.4, "Cu–Zn": 2.5, "La–Cu": 3.12}, "neighbours": {"La": "6 Cu (4 at 3.12, 1 at 3.14 and 1 at 3.30 Å), 5 Zn at 3.14 to 3.58 Å and 1 La at 3.86 Å [2 more Cu at 3.77 Å]", "Cu1": "2 Cu at 2.40 Å, 4 Zn at 2.50 Å and 2 La at 3.30 Å", "Cu2": "2 Cu at 2.40 and 2.42 Å, 2 Zn at 2.60 Å and 5 La (4 at 3.12 and 1 at 3.14 Å)", "Zn": "4 Cu (2 at 2.50 and 2 at 2.60 Å), 1 Zn at 2.58 Å and 5 La at 3.14 to 3.58 Å"}, "lowest_mixture_of_other_formulas": [{"formula": "LaCu2", "space_group": "P6/mmm", "share_of_atoms": 0.5, "formation_energy_eV_per_atom": -0.195, "structure_is_from": "the Materials Project"}, {"formula": "LaCu2Zn3", "space_group": "P6/mmm", "share_of_atoms": 0.286, "formation_energy_eV_per_atom": -0.313, "structure_is_by_analogy": true}, {"formula": "LaZn2", "space_group": "Imma", "share_of_atoms": 0.214, "formation_energy_eV_per_atom": -0.4, "structure_is_from": "the Materials Project"}], "energy_above_that_mixture_meV_per_atom": 55}, "structure": {"cell": {"a": 10.579, "b": 4.279, "c": 6.849, "beta": 110.59}, "sites": [["La", "4i", 0.3249, 0, 0.2816], ["Cu", "2a", 0, 0, 0], ["Cu", "4i", 0.0534, 0, 0.3702], ["Zn", "4i", 0.4072, 0, 0.8173]], "relaxed_in": "r²SCAN", "before_relaxation": {"source": "a calculated one from the Alexandria database", "space_group": "C2/m", "cell": {"a": 10.598, "b": 4.356, "c": 6.779, "beta": 115.49}, "sites": [["La", "4i", 0.338, 0, 0.2533], ["Cu", "2a", 0, 0, 0], ["Cu", "4i", 0.0794, 0, 0.4003], ["Zn", "4i", 0.3804, 0, 0.785]]}}, "notes_on_the_results": {"notes": ["DFT reaches this structure both by itself and after a learned potential has taken the relaxation's first steps. No distortion of lower symmetry was looked for, except any that an order of spins or orbitals brings, so the crystal may be unstable against one.", "Another structure of this formula, one from Alexandria in space group Cmcm, lies 22 meV per atom below the crystal. That structure has a formation energy of −0.239 eV per atom and 19.8 Å³ per atom, and is listed with 14 atoms in its primitive cell. On its own mesh of k-points, that structure's gap is zero in r²SCAN.", "No lower state came from starting with parallel or opposed spins."]}, "run_times": {"relaxation_and_ground_state": ["The learned potential PET-MAD, first guess at the structure, which DFT may not use (7 atoms): 13 s on 4 vCPUs (Intel Xeon).", "r²SCAN single point, 9 runs (7 atoms): from 9 s (240 k-points, light settings) to 56 s (576 k-points) on 4 vCPUs, summing to 3.9 min.", "r²SCAN single point, 4 runs (14 atoms, spin-polarised, light settings): from 12 s (120 k-points) to 24 s (144 k-points) on 16 vCPUs (AMD EPYC), summing to 71 s.", "r²SCAN relaxation (7 atoms, 288 k-points, 7 steps): 13 s on 16 vCPUs (AMD EPYC).", "r²SCAN relaxation, 2 runs (7 atoms, 108 k-points): 15 s (2 steps) and 49 s (7 steps) on 4 vCPUs (Intel Xeon).", "r²SCAN single point with band energies (7 atoms, 288 k-points, bands at 424 k-points): 11 s on 16 vCPUs (AMD EPYC).", "Together these used 46 vCPU-minutes."]}}